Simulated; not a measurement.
{"formula": "Ca3Cr2Si3O12", "space_group": "Ia-3d", "property": "magnetic ordering temperature, exchange couplings and magnons", "method": {"name": "r²SCAN+U (U = 1 eV on Cr) fit to collinear orders' energies, with a classical Monte Carlo", "program": "The DFT code and UppASD 6.0.2", "known_error": "On oxides and fluorides with a U it was mostly too low, and came within a quarter of the measured ordering temperature for 7 of 9 in our first test but only 1 of 11 in a second, where it gave 0.1 to 2 times the measured one, and it was far too high for a ferromagnetic iodide."}, "notes": ["The couplings are from the energies of collinear orders, with the relaxed crystal held. 9 runs were made, in cells of up to 160 atoms. The k-meshes have 8 to 27 points.", "The magnons are from linear spin-wave theory without anisotropy.", "The Curie–Weiss temperature is much rougher than an ordering temperature, and can have the wrong sign where couplings compete.", "A coupling's neighbours are the number of such pairs that an atom of its first site has, on average.", "With the same couplings, quantum spins S would have mean-field and Curie–Weiss temperatures (S + 1)/S times as large as these classical ones.", "With a U the couplings and magnons may still be too strong. Classical spins order too low, which can hide that in the temperature.", "The remaining notes are on the crystal's structure and ground state.", "In our tests on oxides, the gap in r²SCAN with a U missed measured ones by 0.5 eV on average, and was about as often too wide as too narrow.", "r²SCAN+U can choose the wrong magnetic order, or give one to a crystal that really has none."], "values": {"neel_temperature_K": 8.5, "mean_field_temperature_K": 10, "curie_weiss_temperature_K": 1.7, "model_keeps_the_order": true, "magnon_bandwidth_meV": 2.9, "fastest_magnon_speed_km_per_s": 0.58, "mean_spins_with_what_they_induce_μB": {"Cr": 3.0}, "chief_couplings": [{"pair": "Cr–Cr", "distance_Å": 5.2, "neighbours": 2, "spins": "opposed", "J_meV": -0.16}, {"pair": "Cr–Cr", "distance_Å": 5.2, "neighbours": 6, "spins": "opposed", "J_meV": -0.14}, {"pair": "Cr–Cr", "distance_Å": 6.0, "neighbours": 6, "spins": "parallel", "J_meV": 0.26}]}, "structure": {"cell": {"a": 12.008}, "sites": [["Ca", "24c", 0.125, 0, 0.25], ["Cr", "16a", 0, 0, 0], ["Si", "24d", 0.375, 0, 0.25], ["O", "96h", 0.0392, 0.0479, 0.6545]], "relaxed_in": "r²SCAN+U (U = 1 eV on Cr)", "starting_structure": "a measured one from the Crystallography Open Database"}, "ground_state": {"method": "r²SCAN+U", "program": "dft", "energy_above_hull_meV_per_atom": 0, "magnetic_order": "antiferromagnetic"}, "notes_on_the_results": {"notes": ["They are fitted to E = −Σ J e·e over pairs of unit vectors, so a positive J favours parallel spins. There are 4 couplings, out to 8.5 Å, which take in those of longer bonds. Of the couplings, 1 is too small to tell from none, and taken as none. The fit misses the energies by 0.00 meV per spin, where those energies span 2.1 meV per spin.", "All of one atom's couplings add up to: Cr +2.71 meV. In such a sum each counts as positive where it favours this order. In the model, parallel spins lie 1.1 meV per spin above this order, with the structure held.", "In the model this order is stable against every small turn, so no spiral, canting or other order lies lower."]}, "run_times": {"this_property": ["r²SCAN+U single point, 9 runs (spin-polarised): from 26 s (80 atoms, 3×3×3 k-mesh) to 83 s (160 atoms, 2×2×2 k-mesh) on 16 vCPUs (AMD EPYC), summing to 6.6 min.", "UppASD, classical Heisenberg Monte Carlo temperature scan with the model's ground state and spin waves (8 spins and 56 couplings per cell, supercells of some thousands of spins): 14 s on 16 vCPUs (Intel Xeon).", "Together these used 1.8 vCPU-hours."]}}